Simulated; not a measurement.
{"material": "CrB₂ on diamond(111)", "family": "contacts to diamond", "design": {"semiconductor": "diamond", "face": "(111)", "contact": "CrB2", "termination": null}, "name": "CrB₂ on diamond(111)", "semiconductor": "diamond", "semiconductor_face": "(111)", "contact": "CrB2", "contact_structure": "AlB₂ type", "contact_space_group": "P6/mmm", "spin": "collinear, started from parallel moments", "terminating_element": null, "segregated_element": null, "method": "Periodic cells of alternating semiconductor and contact, each with two interfaces and its own orientation of the contact, which takes the strain. The learned potential PET-MAD chose each cell's endings and arrangement. Our DFT code then relaxed all but the semiconductor's middle in r²SCAN (PAW, 480 eV). That build's own runs of the bulk crystals set its energies and levels against tables of the crystals' lattices, energies of formation and HSE06 band edges. Those tables and the comparison with measurements were made beforehand, with older builds of our DFT code. A barrier joins r²SCAN's Fermi level to the bulk's HSE06 band edges through the electrostatic potential in that middle, with spin–orbit coupling in the valence edge. It and the interface energy are means of the cell's two interfaces. The interface energy is against the bulk semiconductor and the strained contact, whose strain energy is r²SCAN's, at the chemical potentials given, which are in the middle of any range that is left free, and against the pure element for any added atoms. What any stress in that crystal adds to their difference is taken out. The comparison with measurements doesn't test that strain energy. The interface energy with no reservoir has each cell at the potentials that favour it least, of those that the two crystals allow. A relaxation has settled once its forces are under 0.12 eV/Å and the next step promises under 0.03 eV, or once they are under 0.35 eV/Å and two steps have gained under 0.03 eV.", "check_against_measurements": {"summary": "This method failed its comparison with measurements on such contacts. Against published hole barriers of 38 contacts on bare or terminated diamond, it was 0.62 eV off (root mean square), and 0.31 eV too high on average. The difference between two contacts or terminations was 0.66 eV off, which ties with the 0.67 eV of predicting none. Compounds and interface energies are unchecked. That comparison came before terminated faces were made to keep their order, and a rerun of most of those cases was no better. The calculated gap is 5.30 eV, against a measured 5.47 (as quoted by Baumann and Nemanich, Journal of Applied Physics 83, 2072, 1998). So these values are this method's, and aren't known to be a real contact's.", "properties": {}}, "notes": ["every interface is clean and at 0 K; the search lets the outer 3 to 4 Å of each crystal mix, which for a reactive metal can take up most or all of the contact, as that may be only 11 Å thick", "the search is short and can miss the lowest arrangement, and the barriers have no image lowering or band bending", "the k-mesh is shifted to leave out the zone's centre, so states at a band's very edge aren't sampled; a negative barrier means that the Fermi level lies in the band, and its size is rough", "VASP supplied the band edges' small steps from the k-mesh to the true extrema, and the spin–orbit shift"], "caution": "Some of these results are doubtful; see the notes after them.", "electron_barrier_eV": 4.76, "hole_barrier_eV": 0.54, "hse06_band_gap_eV": 5.3, "interface_energy_J_per_m2": 4.01, "interface_energy_with_no_reservoir_J_per_m2": 4.22, "values_are": "means over the cells", "cells_without_a_result": 0, "barrier_standard_error_eV": 0.1, "barrier_standard_error_is": "from the 0.14 eV by which such a contact's cells usually scatter", "chemical_potentials_against_the_elements_eV": {"C": 0.0, "Cr": -0.64, "B": -0.32}, "cells": [{"contact_face": "(0001)", "contact_strains_percent": [-2.5, -2.5], "area_angstrom2": 22.0, "formula": "C80B26Cr12", "electron_barrier_eV": 4.73, "hole_barrier_eV": 0.57, "interface_energy_J_per_m2": 3.95, "rough_electron_barriers_at_the_semiconductors_upper_and_lower_faces_from_the_field_in_its_middle_eV": [4.63, 4.83], "k_mesh": [6, 6, 1], "largest_force_eV_per_angstrom": 0.266, "relaxation_settled": true, "thickest_mixed_layer_angstrom": 0.0, "contact_atoms": 38, "contact_atoms_over_3.6_angstrom_from_the_semiconductors": 24, "structure_from_the_learned_potential": {"lattice_angstrom": [[5.035, -0.0, 0.0], [-2.518, 4.361, 0.0], [-2.52, -0.002, 34.012]], "species": ["B", "B", "B", "B", "B", "B", "Cr", "Cr", "Cr", "B", "B", "B", "B", "C", "C", "C", "C", "C", "C", "C", "C", "C", "C", "C", "C", "C", "C", "C", "C", "C", "C", "C", "C", "C", "C", "C", "C", "C", "C", "C", "C", "C", "C", "C", "C", "C", "C", "C", "C", "C", "C", "C", "C", "C", "C", "C", "C", "C", "C", "C", "C", "C", "C", "C", "C", "C", "C", "C", "C", "C", "C", "C", "C", "C", "C", "C", "C", "C", "C", "C", "C", "C", "C", "C", "C", "C", "C", "C", "C", "C", "C", "C", "C", "B", "B", "B", "B", "Cr", "Cr", "Cr", "B", "B", "B", "B", "B", "B", "Cr", "Cr", "Cr", "B", "B", "B", "B", "B", "B", "Cr", "Cr", "Cr"], "cartesian_positions_angstrom": [[0.002, 2.908, -13.045], [0.846, 4.362, -12.986], [3.358, 2.912, -12.985], [0.84, 1.451, -12.985], [2.52, 1.454, -12.964], [2.52, 4.362, -12.943], [-0.832, 1.519, -11.617], [-0.784, 4.327, -11.615], [1.626, 2.883, -11.619], [3.493, 0.384, -10.089], [1.111, 1.136, -10.084], [2.94, 2.844, -10.084], [0.003, 2.907, -10.066], [3.735, 0.652, -8.498], [2.604, 2.902, -8.495], [1.225, 0.796, -8.494], [0.004, 2.902, -8.464], [-1.231, 3.666, -7.97], [-0.04, 1.448, -7.969], [1.283, 3.591, -7.966], [2.522, 1.45, -7.968], [-0.022, 1.448, -6.421], [-1.248, 3.648, -6.423], [1.277, 3.613, -6.419], [2.519, 1.448, -6.42], [1.255, 2.165, -5.907], [2.531, -0.006, -5.909], [-1.266, 2.186, -5.907], [0.005, -0.003, -5.904], [1.256, 2.175, -4.364], [3.775, 2.185, -4.365], [2.522, 0.001, -4.368], [2.52, 4.36, -4.367], [1.26, 0.723, -3.855], [0.001, 2.908, -3.854], [3.78, 0.726, -3.854], [2.515, 2.908, -3.854], [1.259, 0.727, -2.313], [-0.0, 2.907, -2.313], [3.777, 0.727, -2.313], [2.518, 2.907, -2.313], [2.518, 1.454, -1.799], [1.259, 3.634, -1.799], [-0.0, 1.454, -1.799], [-1.259, 3.634, -1.799], [2.518, 1.454, -0.257], [1.259, 3.634, -0.257], [-0.0, 1.454, -0.257], [-1.259, 3.634, -0.257], [-1.259, 2.18, 0.257], [-2.518, 4.361, 0.257], [1.259, 2.18, 0.257], [0.0, 4.361, 0.257], [-1.259, 2.18, 1.799], [-2.518, 4.361, 1.799], [1.259, 2.18, 1.799], [0.0, 4.361, 1.799], [0.0, 2.907, 2.313], [1.259, 0.727, 2.313], [2.518, 2.907, 2.313], [3.777, 0.727, 2.313], [0.001, 2.904, 3.855], [1.258, 0.723, 3.853], [2.517, 2.906, 3.852], [3.774, 0.723, 3.859], [2.514, 1.452, 4.37], [0.001, 1.451, 4.366], [-1.258, 3.63, 4.37], [1.258, 3.63, 4.364], [2.516, 1.453, 5.908], [-1.258, 3.632, 5.91], [0.002, 1.452, 5.907], [1.261, 3.638, 5.9], [1.258, 2.187, 6.417], [3.774, 2.175, 6.421], [0.001, 4.36, 6.416], [-2.514, 4.358, 6.42], [1.253, 2.19, 7.961], [3.77, 2.171, 7.964], [-0.002, 4.361, 7.961], [-2.51, 4.36, 7.964], [1.27, 0.745, 8.472], [2.518, 2.906, 8.479], [3.784, 0.708, 8.477], [-0.021, 2.908, 8.472], [-0.046, 2.909, 10.018], [3.796, 0.689, 10.023], [2.518, 2.907, 10.03], [1.281, 0.765, 10.018], [0.001, 1.455, 10.52], [2.599, 1.458, 10.547], [1.219, 3.558, 10.548], [-1.303, 3.706, 10.544], [0.001, 1.452, 12.122], [2.944, 1.527, 12.139], [-1.534, 3.97, 12.137], [1.102, 3.223, 12.14], [-0.832, 2.843, 13.668], [1.624, 1.471, 13.673], [4.245, 0.032, 13.673], [0.001, 4.355, 14.999], [2.519, 2.902, 15.018], [-1.674, 4.354, 15.04], [3.356, 1.446, 15.039], [0.839, 2.905, 15.039], [0.001, 1.448, 15.098], [1.676, 4.353, 16.485], [1.684, 1.445, 16.483], [-0.837, 2.906, 16.484], [0.841, 2.902, 18.034], [-1.679, 4.357, 18.034], [3.359, 1.452, 18.034], [0.001, 4.357, 18.034], [0.001, 1.45, 18.039], [2.519, 2.904, 18.028], [1.675, 4.362, 19.584], [1.679, 1.449, 19.582], [-0.835, 2.909, 19.582]]}, "structure_relaxed_in_r2scan": {"lattice_angstrom": [[5.035, 0.0, 0.0], [-2.518, 4.361, 0.0], [-2.515, -0.008, 34.33]], "species": ["B", "B", "B", "B", "B", "B", "Cr", "Cr", "Cr", "B", "B", "B", "B", "C", "C", "C", "C", "C", "C", "C", "C", "C", "C", "C", "C", "C", "C", "C", "C", "C", "C", "C", "C", "C", "C", "C", "C", "C", "C", "C", "C", "C", "C", "C", "C", "C", "C", "C", "C", "C", "C", "C", "C", "C", "C", "C", "C", "C", "C", "C", "C", "C", "C", "C", "C", "C", "C", "C", "C", "C", "C", "C", "C", "C", "C", "C", "C", "C", "C", "C", "C", "C", "C", "C", "C", "C", "C", "C", "C", "C", "C", "C", "C", "B", "B", "B", "B", "Cr", "Cr", "Cr", "B", "B", "B", "B", "B", "B", "Cr", "Cr", "Cr", "B", "B", "B", "B", "B", "B", "Cr", "Cr", "Cr"], "cartesian_positions_angstrom": [[0.001, 2.917, -13.103], [0.842, 4.374, -13.06], [3.356, 2.918, -13.055], [0.843, 1.458, -13.055], [2.52, 1.462, -13.029], [2.522, 4.371, -13.025], [-0.815, 1.513, -11.616], [-0.796, 4.32, -11.598], [1.622, 2.912, -11.615], [3.556, 0.373, -10.078], [1.069, 1.118, -10.075], [2.909, 2.886, -10.07], [0.007, 2.905, -10.068], [3.74, 0.665, -8.497], [2.588, 2.908, -8.492], [1.221, 0.793, -8.497], [-0.001, 2.908, -8.466], [-1.242, 3.67, -7.968], [-0.039, 1.454, -7.966], [1.277, 3.603, -7.965], [2.517, 1.454, -7.979], [-0.019, 1.452, -6.422], [-1.253, 3.652, -6.423], [1.269, 3.62, -6.422], [2.517, 1.455, -6.428], [1.254, 2.174, -5.912], [2.525, 0.002, -5.914], [-1.264, 2.188, -5.912], [-0.001, 0.001, -5.908], [1.256, 2.177, -4.368], [3.774, 2.184, -4.368], [2.521, 0.001, -4.37], [2.517, 4.362, -4.368], [1.26, 0.725, -3.855], [-0.0, 2.908, -3.856], [3.777, 0.729, -3.855], [2.516, 2.908, -3.855], [1.259, 0.727, -2.313], [0.0, 2.907, -2.313], [3.777, 0.727, -2.313], [2.518, 2.907, -2.313], [2.518, 1.454, -1.799], [1.259, 3.634, -1.799], [0.0, 1.454, -1.799], [-1.259, 3.634, -1.799], [2.518, 1.454, -0.257], [1.259, 3.634, -0.257], [0.0, 1.454, -0.257], [-1.259, 3.634, -0.257], [-1.259, 2.18, 0.257], [-2.518, 4.361, 0.257], [1.259, 2.18, 0.257], [0.0, 4.361, 0.257], [-1.259, 2.18, 1.799], [-2.518, 4.361, 1.799], [1.259, 2.18, 1.799], [0.0, 4.361, 1.799], [0.0, 2.907, 2.313], [1.259, 0.727, 2.313], [2.518, 2.907, 2.313], [3.777, 0.727, 2.313], [0.0, 2.908, 3.855], [1.258, 0.728, 3.855], [2.516, 2.908, 3.853], [3.776, 0.729, 3.854], [2.516, 1.456, 4.369], [-0.001, 1.454, 4.371], [-1.26, 3.634, 4.366], [1.26, 3.636, 4.369], [2.515, 1.456, 5.91], [-1.259, 3.634, 5.907], [-0.001, 1.455, 5.914], [1.259, 3.637, 5.912], [1.256, 2.185, 6.426], [3.773, 2.18, 6.424], [-0.002, 4.362, 6.421], [-2.513, 4.361, 6.424], [1.256, 2.188, 7.969], [3.77, 2.172, 7.968], [0.001, 4.361, 7.962], [-2.511, 4.36, 7.967], [1.27, 0.741, 8.475], [2.518, 2.907, 8.485], [3.784, 0.709, 8.478], [-0.019, 2.909, 8.476], [-0.038, 2.906, 10.02], [3.795, 0.691, 10.02], [2.517, 2.905, 10.035], [1.28, 0.758, 10.02], [0.001, 1.451, 10.521], [2.593, 1.452, 10.551], [1.222, 3.57, 10.552], [-1.294, 3.694, 10.549], [-0.005, 1.455, 12.123], [2.948, 1.483, 12.13], [-1.475, 3.966, 12.127], [1.064, 3.266, 12.133], [-0.81, 2.856, 13.671], [1.618, 1.465, 13.652], [4.233, 0.044, 13.673], [0.004, 4.364, 15.078], [2.522, 2.908, 15.083], [-1.672, 4.36, 15.109], [3.356, 1.454, 15.109], [0.846, 2.911, 15.112], [0.005, 1.454, 15.156], [1.684, 4.358, 16.632], [1.685, 1.458, 16.653], [-0.834, 2.911, 16.634], [0.843, 2.908, 18.191], [-1.674, 4.362, 18.189], [3.362, 1.456, 18.191], [0.005, 4.362, 18.191], [0.005, 1.456, 18.196], [2.524, 2.909, 18.185], [1.685, 4.363, 19.724], [1.68, 1.454, 19.746], [-0.834, 2.91, 19.742]]}}, {"contact_face": "(10-10)", "contact_strains_percent": [2.5, -2.0], "area_angstrom2": 27.4, "formula": "C100B28Cr15", "electron_barrier_eV": 4.78, "hole_barrier_eV": 0.51, "interface_energy_J_per_m2": 4.08, "rough_electron_barriers_at_the_semiconductors_upper_and_lower_faces_from_the_field_in_its_middle_eV": [4.86, 4.71], "k_mesh": [6, 4, 1], "largest_force_eV_per_angstrom": 0.079, "relaxation_settled": true, "thickest_mixed_layer_angstrom": 0.0, "contact_atoms": 43, "contact_atoms_over_3.6_angstrom_from_the_semiconductors": 27, "structure_from_the_learned_potential": {"lattice_angstrom": [[0.0, 4.361, 0.0], [-6.294, -2.18, 0.0], [0.841, -1.44, 33.472]], "species": ["B", "B", "B", "B", "B", "B", "Cr", "Cr", "Cr", "B", "B", "C", "C", "C", "C", "C", "C", "C", "C", "C", "C", "C", "C", "C", "C", "C", "C", "C", "C", "C", "C", "C", "C", "C", "C", "C", "C", "C", "C", "C", "C", "C", "C", "C", "C", "C", "C", "C", "C", "C", "C", "C", "C", "C", "C", "C", "C", "C", "C", "C", "C", "C", "C", "C", "C", "C", "C", "C", "C", "C", "C", "C", "C", "C", "C", "C", "C", "C", "C", "C", "C", "C", "C", "C", "C", "C", "C", "C", "C", "C", "C", "C", "C", "C", "C", "C", "C", "C", "C", "C", "C", "C", "C", "C", "C", "C", "C", "C", "C", "C", "C", "B", "B", "Cr", "Cr", "Cr", "B", "B", "B", "B", "B", "B", "Cr", "Cr", "Cr", "B", "B", "B", "B", "B", "B", "Cr", "Cr", "Cr", "B", "B", "B", "B", "B", "B", "Cr", "Cr", "Cr"], "cartesian_positions_angstrom": [[-3.144, 3.243, -14.407], [-1.021, 1.116, -14.357], [-5.263, 1.064, -14.36], [-4.17, 2.148, -13.564], [-2.109, -0.002, -13.549], [0.005, 2.181, -13.409], [-4.303, -0.063, -12.822], [0.01, 0.007, -12.807], [-1.987, 2.201, -12.824], [-2.207, 0.03, -11.955], [-4.09, 2.132, -11.959], [-1.302, 2.186, -10.584], [-4.982, 0.0, -10.584], [-6.286, -2.156, -10.572], [-2.489, 0.012, -10.461], [-3.803, 2.184, -10.463], [-6.288, 0.731, -10.15], [-5.044, -1.432, -10.017], [-1.237, 0.747, -10.015], [-2.518, 2.909, -10.0], [-3.77, 0.727, -9.993], [-6.287, 0.73, -8.5], [-5.04, -1.441, -8.462], [-1.242, 0.739, -8.46], [-2.512, 2.913, -8.454], [-3.776, 0.73, -8.456], [-1.246, 3.638, -7.969], [-5.039, 1.462, -7.967], [-6.288, -0.715, -7.962], [-3.777, -0.724, -7.948], [-2.511, 1.46, -7.947], [-5.034, 1.459, -6.421], [-1.251, 3.635, -6.423], [-6.295, -0.716, -6.414], [-3.774, -0.724, -6.411], [-2.514, 1.458, -6.41], [-1.257, 2.19, -5.9], [-3.776, 2.184, -5.9], [-2.509, 0.002, -5.904], [-5.035, 0.007, -5.897], [0.002, 4.363, -5.906], [-1.259, 2.185, -4.363], [-5.036, 0.004, -4.361], [-3.775, 2.182, -4.363], [-2.517, -0.0, -4.364], [0.002, 0.002, -4.366], [-5.033, -1.45, -3.854], [-2.518, 2.909, -3.849], [-3.776, 0.729, -3.853], [0.001, 2.91, -3.851], [-1.257, 0.73, -3.854], [-5.036, -1.454, -2.313], [-2.518, 2.907, -2.313], [-3.777, 0.727, -2.313], [0.0, 2.907, -2.313], [-1.259, 0.727, -2.313], [-3.777, -0.727, -1.799], [-1.259, 3.634, -1.799], [-2.518, 1.454, -1.799], [-5.036, 1.454, -1.799], [0.0, 1.454, -1.799], [-3.777, -0.727, -0.257], [-1.259, 3.634, -0.257], [-2.518, 1.454, -0.257], [-5.036, 1.454, -0.257], [0.0, 1.454, -0.257], [-2.518, -0.0, 0.257], [0.0, 4.361, 0.257], [-1.259, 2.18, 0.257], [-3.777, 2.18, 0.257], [-5.036, -0.0, 0.257], [-2.518, -0.0, 1.799], [0.0, 4.361, 1.799], [-1.259, 2.18, 1.799], [-3.777, 2.18, 1.799], [-5.036, -0.0, 1.799], [-1.259, 0.727, 2.313], [-5.036, -1.454, 2.313], [0.0, 2.907, 2.313], [-2.518, 2.907, 2.313], [-3.777, 0.727, 2.313], [-1.26, 0.733, 3.857], [-5.039, -1.447, 3.848], [-0.002, 2.911, 3.857], [-2.519, 2.909, 3.848], [-3.773, 0.734, 3.858], [-5.036, 1.461, 4.361], [-1.262, 3.637, 4.37], [-3.778, -0.72, 4.364], [-2.513, 1.459, 4.376], [-0.003, 1.456, 4.376], [-3.777, -0.725, 5.901], [-5.038, 1.46, 5.902], [-1.261, 3.633, 5.913], [-2.511, 1.46, 5.922], [-0.002, 1.461, 5.925], [-3.775, 2.186, 6.412], [-0.012, -0.002, 6.42], [-5.034, 0.01, 6.412], [-2.511, -0.002, 6.417], [-1.258, 2.187, 6.457], [-3.777, 2.197, 7.943], [-5.029, 0.013, 7.947], [-0.018, 4.353, 7.968], [-2.499, 0.006, 7.97], [-1.254, 2.192, 8.105], [-5.062, -1.451, 8.4], [-3.75, 0.74, 8.414], [-1.253, 0.721, 8.521], [-2.564, 2.926, 8.522], [-6.239, 0.736, 8.528], [-5.342, -1.493, 9.899], [-3.456, 0.778, 9.907], [-5.567, 0.702, 10.77], [-1.254, 0.727, 10.759], [-3.24, 2.971, 10.768], [-1.257, 2.912, 11.362], [-3.373, 0.759, 11.504], [-5.43, -1.465, 11.5], [-2.278, 1.856, 12.31], [-0.235, 3.969, 12.306], [-4.406, -0.345, 12.354], [-4.395, 1.839, 13.219], [-2.337, -0.287, 13.196], [-0.191, 1.749, 13.205], [-4.413, -0.337, 14.054], [-2.298, 1.833, 14.021], [-0.206, 3.983, 14.004], [-5.456, -1.432, 14.87], [-3.35, 0.742, 14.875], [-1.253, 2.897, 14.845], [-5.488, 0.858, 15.711], [-3.354, 2.906, 15.69], [-1.206, 0.606, 15.714], [-5.457, -1.416, 16.566], [-3.353, 0.728, 16.568], [-1.243, 2.891, 16.543], [-0.205, 4.023, 17.413], [-4.404, -0.341, 17.402], [-2.291, 1.793, 17.37], [-0.219, 1.894, 18.215], [-4.41, 1.893, 18.223], [-2.276, -0.469, 18.201]]}, "structure_relaxed_in_r2scan": {"lattice_angstrom": [[0.0, 4.361, 0.0], [-6.294, -2.18, 0.0], [0.857, -1.483, 33.756]], "species": ["B", "B", "B", "B", "B", "B", "Cr", "Cr", "Cr", "B", "B", "C", "C", "C", "C", "C", "C", "C", "C", "C", "C", "C", "C", "C", "C", "C", "C", "C", "C", "C", "C", "C", "C", "C", "C", "C", "C", "C", "C", "C", "C", "C", "C", "C", "C", "C", "C", "C", "C", "C", "C", "C", "C", "C", "C", "C", "C", "C", "C", "C", "C", "C", "C", "C", "C", "C", "C", "C", "C", "C", "C", "C", "C", "C", "C", "C", "C", "C", "C", "C", "C", "C", "C", "C", "C", "C", "C", "C", "C", "C", "C", "C", "C", "C", "C", "C", "C", "C", "C", "C", "C", "C", "C", "C", "C", "C", "C", "C", "C", "C", "C", "B", "B", "Cr", "Cr", "Cr", "B", "B", "B", "B", "B", "B", "Cr", "Cr", "Cr", "B", "B", "B", "B", "B", "B", "Cr", "Cr", "Cr", "B", "B", "B", "B", "B", "B", "Cr", "Cr", "Cr"], "cartesian_positions_angstrom": [[-3.155, 3.285, -14.498], [-1.05, 1.112, -14.474], [-5.262, 1.098, -14.471], [-4.202, 2.202, -13.622], [-2.106, 0.005, -13.622], [-0.006, 2.195, -13.572], [-4.259, 0.011, -12.83], [-0.004, 0.021, -12.814], [-2.049, 2.185, -12.829], [-2.127, 0.033, -11.995], [-4.178, 2.187, -11.995], [-1.29, 2.177, -10.546], [-5.003, -0.006, -10.546], [-6.294, -2.162, -10.576], [-2.495, 0.003, -10.494], [-3.801, 2.181, -10.494], [-6.294, 0.727, -10.152], [-5.053, -1.439, -10.023], [-1.241, 0.742, -10.024], [-2.519, 2.905, -10.021], [-3.777, 0.723, -10.018], [-6.293, 0.725, -8.502], [-5.045, -1.446, -8.472], [-1.25, 0.735, -8.473], [-2.518, 2.906, -8.472], [-3.775, 0.725, -8.47], [-1.254, 3.635, -7.982], [-5.039, 1.455, -7.98], [-6.294, -0.719, -7.97], [-3.779, -0.726, -7.963], [-2.515, 1.455, -7.963], [-5.038, 1.453, -6.428], [-1.255, 3.635, -6.429], [-6.296, -0.72, -6.423], [-3.777, -0.726, -6.423], [-2.518, 1.454, -6.423], [-1.26, 2.184, -5.911], [-3.778, 2.182, -5.912], [-2.516, 0.0, -5.914], [-5.037, 0.002, -5.911], [0.001, 4.364, -5.916], [-1.259, 2.182, -4.369], [-5.036, 0.002, -4.369], [-3.777, 2.18, -4.37], [-2.516, 0.0, -4.37], [0.001, 0.001, -4.371], [-5.034, -1.452, -3.855], [-2.518, 2.909, -3.855], [-3.776, 0.727, -3.855], [-0.0, 2.909, -3.855], [-1.257, 0.728, -3.856], [-5.036, -1.454, -2.313], [-2.518, 2.907, -2.313], [-3.777, 0.727, -2.313], [0.0, 2.907, -2.313], [-1.259, 0.727, -2.313], [-3.777, -0.727, -1.799], [-1.259, 3.634, -1.799], [-2.518, 1.454, -1.799], [-5.036, 1.454, -1.799], [0.0, 1.454, -1.799], [-3.777, -0.727, -0.257], [-1.259, 3.634, -0.257], [-2.518, 1.454, -0.257], [-5.036, 1.454, -0.257], [0.0, 1.454, -0.257], [-2.518, 0.0, 0.257], [0.0, 4.361, 0.257], [-1.259, 2.18, 0.257], [-3.777, 2.18, 0.257], [-5.036, 0.0, 0.257], [-2.518, 0.0, 1.799], [0.0, 4.361, 1.799], [-1.259, 2.18, 1.799], [-3.777, 2.18, 1.799], [-5.036, 0.0, 1.799], [-1.259, 0.727, 2.313], [-5.036, -1.454, 2.313], [0.0, 2.907, 2.313], [-2.518, 2.907, 2.313], [-3.777, 0.727, 2.313], [-1.259, 0.726, 3.857], [-5.036, -1.452, 3.855], [0.001, 2.906, 3.855], [-2.517, 2.908, 3.854], [-3.775, 0.728, 3.856], [-5.035, 1.456, 4.364], [-1.258, 3.629, 4.365], [-3.777, -0.725, 4.364], [-2.514, 1.456, 4.369], [-0.003, 1.454, 4.37], [-3.774, -0.724, 5.904], [-5.036, 1.456, 5.904], [-1.258, 3.63, 5.911], [-2.513, 1.456, 5.921], [-0.003, 1.456, 5.923], [-3.776, 2.187, 6.413], [-0.008, -0.005, 6.414], [-5.034, 0.005, 6.413], [-2.508, -0.005, 6.414], [-1.259, 2.185, 6.443], [-3.775, 2.188, 7.96], [-5.032, 0.007, 7.961], [-0.016, 4.35, 7.965], [-2.499, -0.009, 7.964], [-1.256, 2.184, 8.094], [-5.056, -1.452, 8.437], [-3.752, 0.73, 8.438], [-1.257, 0.712, 8.519], [-2.549, 2.918, 8.487], [-6.26, 0.734, 8.487], [-5.426, -1.484, 9.938], [-3.372, 0.722, 9.938], [-5.503, 0.724, 10.772], [-1.252, 0.708, 10.758], [-3.292, 2.898, 10.772], [-1.25, 2.895, 11.516], [-3.35, 0.706, 11.565], [-5.445, -1.457, 11.565], [-2.289, 1.811, 12.414], [-0.207, 3.978, 12.417], [-4.396, -0.376, 12.44], [-4.397, 1.805, 13.269], [-2.289, -0.373, 13.285], [-0.208, 1.8, 13.279], [-4.398, -0.376, 14.145], [-2.299, 1.805, 14.136], [-0.198, 3.982, 14.136], [-5.444, -1.468, 14.99], [-3.348, 0.716, 14.99], [-1.248, 2.892, 14.989], [-5.445, 0.714, 15.858], [-3.347, 2.893, 15.849], [-1.249, 0.712, 15.842], [-5.446, -1.466, 16.71], [-3.346, 0.71, 16.709], [-1.25, 2.894, 16.709], [-0.202, 3.986, 17.563], [-4.395, -0.379, 17.563], [-2.296, 1.802, 17.554], [-0.191, 1.806, 18.42], [-4.405, 1.801, 18.414], [-2.297, -0.381, 18.43]]}}], "notes_on_the_results": {"notes": ["in cell 1 the relaxation counts as settled only because its last two steps gained under 0.03 eV, so its energy could fall further", "at hole barriers under 0.59 eV the Fermi level is inside r²SCAN's own valence band, whose holes may hold the barrier up", "the search could add or remove atoms at the chemical potentials given, as if from a reservoir, and the interface energy includes what that gained; had the two crystals been their only source, with pure elements left over, the same cells would give 4.22 J/m², or less if those elements reacted in turn", "the learned potential has no spin; in r²SCAN the moments were started parallel, and some may have turned over; no other start was tried, though another order may lie lower, and the real crystal may be antiferromagnetic or nonmagnetic"]}, "run_times": ["structure search with the learned potential PET-MAD, 2 runs (118 to 143 atoms): 570 to 1,075 s each on 16 vCPUs (AMD EPYC).", "r²SCAN relaxation in our DFT code, 2 runs (118 to 143 atoms): 2,941 to 4,299 s each on 16 vCPUs (Intel Xeon).", "r²SCAN relaxation of a contact's cell in our DFT code, 2 runs (118 to 143 atoms): 59 to 246 s each on 32 vCPUs (AMD EPYC).", "r²SCAN single point of a contact's cell in our DFT code, 2 runs (118 to 143 atoms): 67 to 160 s each on 60 vCPUs (AMD EPYC).", "r²SCAN single point of the bulk semiconductor in our DFT code (2 atoms): 4 s on 16 vCPUs (AMD EPYC).", "r²SCAN single points of the bulk references in our DFT code, 4 runs (1 to 12 atoms): 4 to 18 s each on 8 vCPUs (AMD EPYC, Intel Xeon).", "r²SCAN relaxation of the bulk contact, strained and unstrained, in our DFT code, 2 runs (3 atoms): 31 to 86 s each on 4 vCPUs (Intel Xeon)."]}